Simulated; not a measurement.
{"formula": "Tl2BaThBr8", "space_group": "Pmmm", "property": "orbital make-up of the electronic states", "method": {"name": "r²SCAN+rVV10, with Löwdin's projections of the states", "program": "our DFT code", "known_error": "In our tests on 61 crystals, our DFT code and VASP agreed within 0.05 eV on a centre and 1 point on a share nine times in ten, but another choice of orbitals often changes a share by 10 to 60% of itself, and typically moves a centre by 0.1 eV, or by 0.3 for an early metal's d and 0.7 for a metal's p."}, "notes": ["Our DFT code projects the states on free atoms' orbitals, made orthogonal by Löwdin's method, and our own script averages over energy, so counts and shares are approximate.", "A shell's centre is the mean energy of the middle 80% of its filled states, over all its element's atoms, and its marks are the means around their 10% and 90% points. Its count includes its share of the bonds, so a formally empty shell has one too.", "The shares of the highest filled and the lowest empty state are means over any states that are degenerate with them. Those within 0.3 eV can differ, since a flatter band nearby can outweigh that state.", "In reality the 5f states of Th are much changed by spin–orbit coupling and by correlation, which are left out, so their figures are only a rough guide.", "The rest of the states lies in shells that aren't named, such as most elements' outer s, or in no orbital, as between the atoms. Most metals' empty p shells aren't projected on, so their neighbours' counts and shares take in part of that weight.", "The empty d shell of Ba is projected on for the shares, and not for the counts.", "The d shells of Ba and Th are wide enough to take in part of the neighbours' states, so their weight in the filled states can be too high.", "The f shell of Th is empty in the free atom, so its count is mixed in from other states, and its weight in the filled states depends much on the projection.", "r²SCAN puts the empty f levels of Th too low, so their share of the lowest empty states can be too high.", "The remaining notes are on the crystal's structure and ground state.", "Without spin–orbit coupling, the gap in r²SCAN+rVV10 of a halide of Tl or Pb is typically about 10% too narrow."], "structure": {"cell": {"a": 5.211, "b": 7.795, "c": 10.439}, "sites": [["Tl", "2q", 0, 0, 0.2451], ["Ba", "1f", 0.5, 0.5, 0], ["Th", "1h", 0.5, 0.5, 0.5], ["Br", "2m", 0, 0.2505, 0], ["Br", "2n", 0, 0.2878, 0.5], ["Br", "4v", 0.5, 0.2711, 0.2771]], "relaxed_in": "r²SCAN+rVV10", "starting_structure": "a calculated one from the Alexandria database"}, "values": {"filled_shells": {"Tl 6s": {"electrons_per_atom": 2.0, "centre_eV": -3.34, "lower_mark_eV": -4.7, "upper_mark_eV": -0.4}, "Tl 6p": {"electrons_per_atom": 0.8, "centre_eV": null, "lower_mark_eV": null, "upper_mark_eV": -1.2}, "Ba 5p": {"electrons_per_atom": 6.0, "centre_eV": -11.77, "lower_mark_eV": -12.2, "upper_mark_eV": -11.6}, "Th 6d": {"electrons_per_atom": 2.0, "centre_eV": null, "lower_mark_eV": null, "upper_mark_eV": -1.6}, "Th 5f": {"electrons_per_atom": 0.6, "centre_eV": -1.73, "lower_mark_eV": -2.9, "upper_mark_eV": -0.8}, "Br 4p": {"electrons_per_atom": 5.4, "centre_eV": -1.92, "lower_mark_eV": -3.5, "upper_mark_eV": -0.7}}, "shares_within_0.3_eV_of_the_valence_band_top_percent": {"Br 4p": 73, "Tl 6s": 24, "Th 5f": 1, "Tl 6p": 1, "the rest": 1}, "shares_within_0.3_eV_of_the_conduction_band_bottom_percent": {"Th 5f": 92, "Br 4p": 3, "Th 6d": 2, "Tl 6p": 1, "the rest": 2}, "shares_of_the_highest_filled_state_percent": {"Br 4p": 71, "Tl 6s": 27, "Tl 6p": 1}, "shares_of_the_lowest_empty_state_percent": {"Th 5f": 97, "Tl 6p": 1, "Ba 5d": 1, "the rest": 1}}, "ground_state": {"method": "r²SCAN+rVV10", "program": "our DFT code", "energy_above_hull_meV_per_atom": 70, "magnetic_order": "none"}, "notes_on_the_results": {"notes": ["Part of Tl 6p lies far down, among the s bands, which pull its lower mark down to −14.2 eV, and can pull its centre too, which comes out at −4.45 eV, so neither is given as a value.", "Part of Th 6d lies far down, among the s bands, which pull its lower mark down to −14.3 eV, and can pull its centre too, which comes out at −4.20 eV, so neither is given as a value.", "Energies are from the valence-band top, and states are counted down to −12 eV, or −17 for Tl 6s, Tl 6p, Ba 5p, Th 6d and Br 4p. A shell may have gaps between its marks, so its centre is a mean and needn't be a level. Weight in a distant band can pull a mark far out, and the centre too.", "The highest energy at which Ba 5p holds most of the states is −11.48 eV, and the next band begins 1.60 eV above that.", "These states are calculated without spin–orbit coupling, which would split Ba 5p, Br 4p, Th 5f, Th 6d and Tl 6p.", "The remaining notes are on the crystal's structure and ground state.", "The crystal's relaxation began in space group P2/m with 12 atoms in the primitive cell, and ended within 0.03 Å of the higher symmetry of space group Pmmm."]}, "run_times": {"this_property": ["Our DFT code, r²SCAN+rVV10 single point with density of states, 2 runs (12 atoms, 60 k-points, 462-point k-mesh for the density of states): 23 to 49 s each on 16 vCPUs.", "Of these, the runs added for the analysis of the shells (methods run: r²SCAN+rVV10) used 6.1 vCPU-minutes.", "Of these, the runs added for the analysis of the band edges (methods run: r²SCAN+rVV10) used 13 vCPU-minutes.", "A calculation may also rest on runs that weren't added for it."]}}